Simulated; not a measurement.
{"material": "amorphous Ge₂₂Te₅₈Se₂₀", "family": "selector and phase-change alloys", "design": {"base": "Te", "second": "Se", "second_percent": 20, "third": "Ge", "third_percent": 22, "fourth": null, "fourth_percent": 0}, "nominal_atomic_percent": {"Ge": 22.0, "Se": 20.0, "Te": 58.0}, "method": "A learned potential (a NEP) cooled 6 melts of about 100 atoms (starting temperature 1200 K) at 0.7 K/ps, under 0.3 GPa, and another, PET-MAD, annealed them. r²SCAN+rVV10 then relaxed each glass's atoms and volume at 0 K. The melts were cooled under a load, which was chosen to bring six trial glasses near their measured densities. So fast a quench leaves more disorder than a real glass has, and the composition may really crystallise or unmix. The cells were relaxed in r²SCAN+rVV10 at one k-point, without spin, first by VASP and then more tightly by our DFT code, which moved a cell's atoms by up to 1.03 Å. The density, the neighbours, the spectrum and HSE06's levels are our DFT code's, of the cells as it left them. The moduli, the formation energy and any dielectric constant are VASP's, of the cells as VASP had left them. A cell counts as relaxed if no force is over 0.15 eV/Å. A learned potential proposes how the ions follow a strain or a field, and directions in which it slides are pinned. That can leave one cell's modulus a fifth too high. The moduli are Voigt's averages, an upper bound. Neighbours are counted within 0.4 Å of the sum of their covalent radii but not across four-membered rings, and their means are over the atoms. The mean bond length averages each kind of bond's median. The formation energy is from the elements' crystals and molecules, whose runs had their own cutoff and k-meshes, with no correction. The electrons' responses are plain r²SCAN's. The spectrum is our DFT code's, of independent electrons on a 2×2×2 mesh, with the empty bands raised by HSE06's shift. Tauc's line is fitted where α is 100,000 to 400,000 per cm. The index is at 1550 nm, from that spectrum alone. The index leaves out the defects' absorption, below the Tauc gap or under 0.25 eV in r²SCAN. From that cut up to the foot of the range of Tauc's fit, or to 0.2 eV above the cut if that is higher, ε₂ is capped by a curve of Tauc's form, (1 − cut/E)², which is scaled to meet the spectrum there, so that ε₂ falls to zero with no step. That shape is a choice. The index's standard error holds the cut and the cap still. A nearly gapless cell's index can be a fifth from the others'. In plain r²SCAN the mean gap of the cells is 0.61 eV at Γ, but 0.54 eV on the spectrum's mesh, so a gap at Γ can overstate a cell's band gap.", "check_against_measurements": {"summary": "Against measurements on chalcogenide films and glasses, this method's mean error, and its root-mean-square error in a change, were: density 3% low and 4% (32 cases, and 1 with no value); Young's modulus 14% low and 20% (32 cases); index 7% high and 11% (18 cases); dielectric constant κ 4% high and 24% (8 cases, and 2 with no value); Tauc gap 22% low and 29% (27 cases). Over amorphous materials of all sorts, they were 1% high and 2% for 50 bond lengths, and 1% high and 13% for 53 coordination numbers. Between like materials the Tauc gap did no better than predicting no change. There were too few cases to judge dielectric constant κ. No formation energy or thermal conductivity was compared. The check didn't have the cap on the spectrum, or our DFT code's relaxation, spectra and levels, so the errors with those are untested.", "properties": {"density": {"bar": "met", "least_change_taken_as_resolved": "10%"}, "Young's modulus": {"bar": "missed, with an error in a change of 20%, against a bar of 13% and 44% for predicting no change", "least_change_taken_as_resolved": "22%"}, "refractive index": {"bar": "missed, with an error in a change of 11%, against a bar of 3.5% and 22% for predicting no change", "least_change_taken_as_resolved": "13%"}, "mean bond length": {"bar": "missed, with an error in a change of 2.7% among films, against a bar of 2% and 22% for predicting no change", "least_change_taken_as_resolved": "4%"}, "mean coordination number": {"bar": "missed, with an error in a change of 13% (15% among films), against a bar of 10% and 69% for predicting no change", "least_change_taken_as_resolved": "17%"}}, "failed": {"Tauc gap, between like materials": "an error in a change of 29%, against a bar of 9% and 24% for predicting no change"}}, "density_g_per_cm3": {"mean": 5.099, "standard_error": 0.028, "cells": 6}, "youngs_modulus_gpa": null, "refractive_index": {"mean": 3.575, "standard_error": 0.053, "cells": 6}, "static_dielectric_constant": {"mean": 17.268, "standard_error": 2.072, "cells": 2}, "tauc_gap_ev": {"mean": 0.814, "standard_error": 0.034, "cells": 6}, "mean_coordination": {"mean": 2.47, "standard_error": 0.014, "cells": 6}, "mean_bond_length_angstrom": {"mean": 2.594, "standard_error": 0.004, "cells": 6}, "formation_energy_ev_per_atom": {"mean": -0.002, "standard_error": 0.003, "cells": 6}, "reuss_lower_bound_on_youngs_modulus_gpa": null, "neighbours": {"Ge": {"Ge": {"number": 0.106, "median_distance_angstrom": 2.494}, "Se": {"number": 1.689, "median_distance_angstrom": 2.389}, "Te": {"number": 2.114, "median_distance_angstrom": 2.619}}, "Se": {"Ge": {"number": 1.858, "median_distance_angstrom": 2.389}, "Te": {"number": 0.158, "median_distance_angstrom": 2.603}}, "Te": {"Ge": {"number": 0.802, "median_distance_angstrom": 2.619}, "Se": {"number": 0.055, "median_distance_angstrom": 2.603}, "Te": {"number": 1.224, "median_distance_angstrom": 2.777}}}, "spectrum": {"note": "Near and below the gap it includes the defect states that so fast a quench leaves. There one cell's transition can dominate, and so coarse a mesh can exaggerate it.", "photon_energy_ev": [0.3, 0.8, 1.3, 1.8, 2.3, 2.8, 3.3, 3.8], "epsilon_2": [0.0, 0.121, 4.048, 8.139, 10.848, 11.49, 10.454, 8.967]}, "each_cells_hse06_gap_between_levels_at_gamma_ev": [1.122, 0.805, 0.966, 0.859, 0.996, 0.94], "hse06_shift_of_the_spectrum_ev": 0.379, "each_cells_refractive_index": [3.41, 3.752, 3.525, 3.701, 3.543, 3.505], "notes_on_the_results": {"why_null": "Values of youngs_modulus_gpa and reuss_lower_bound_on_youngs_modulus_gpa that aren't known to be sound are left out.", "remarks": ["Cell 2 gave no response to a field. As VASP had left it, its gap in r²SCAN is under 0.25 eV, which is too narrow for a finite field.", "Cell 4 gave no response to a field. As VASP had left it, its electrons didn't converge along every axis, and its response is left out.", "HSE06's highest filled and lowest empty levels at Γ may be a defect's.", "HSE06's shift is how much further apart it puts the six levels on each side of the gap, on average, than r²SCAN does.", "Tauc's line is fitted to the cells' mean r²SCAN spectrum of independent electrons, raised by HSE06's shift, where α is 100,000 to 400,000 cm⁻¹.", "The cells that have a spectrum have a mean density of 5.099 g/cm³.", "The index depends on the place and the shape of its cut. With a linear ramp from 0.2 eV below the cut to 0.2 eV above it, in place of the cap, it would be 3.586."]}, "run_times": ["melt and quench on a learned NEP in LAMMPS, and an anneal on PET-MAD-S 1.6, 6 runs (100 atoms): 1,166 to 2,184 s each on 4 vCPUs (AMD EPYC).", "r²SCAN+rVV10 relaxation in our DFT code, 6 runs (100 atoms): 115 to 430 s each on 8 vCPUs (AMD EPYC).", "r²SCAN optical spectrum and HSE06 levels in our DFT code, 6 runs (100 atoms): 122 to 253 s each on 16 vCPUs (AMD EPYC, Intel Xeon)."]}